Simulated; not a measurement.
{"material": "WGe₂ on c-BN(110)", "family": "contacts to nitride semiconductors", "design": {"semiconductor": "c-BN", "face": "(110)", "contact": "WGe2"}, "name": "WGe₂ on c-BN(110)", "semiconductor": "c-BN", "semiconductor_face": "(110)", "contact": "WGe2", "contact_structure": "MoSi₂ type", "contact_space_group": "I4/mmm", "spin": "none, so any magnetic order is left out", "terminating_element": null, "segregated_element": null, "method": "Periodic cells of alternating semiconductor and contact, each with two interfaces and its own orientation of the contact, which takes the strain. The learned potential PET-MAD chose each cell's endings and arrangement. Our DFT code then relaxed all but the semiconductor's middle in r²SCAN (PAW, 480 eV). A barrier joins r²SCAN's Fermi level to the bulk's HSE06 band edges through the electrostatic potential in that middle, with spin–orbit coupling in the valence edge. It and the interface energy are means of the cell's two interfaces. The interface energy is against the bulk semiconductor and the strained contact, whose strain energy is the learned potential's, at the chemical potentials given, which are in the middle of any range that is left free, and against the pure element for any added atoms. That with no reservoir has each cell at the potentials that favour it least, of those that the two crystals allow. A relaxation has settled once its forces are under 0.12 eV/Å and the next step promises under 0.03 eV, or once they are under 0.35 eV/Å and two steps have gained under 0.03 eV.", "check_against_measurements": {"summary": "This method failed its comparison with measurements on such contacts. Against published electron barriers of 13 contacts on GaN and AlN, it was 1.16 eV off (root mean square), though studies of n-type and p-type layers differ by more than that among themselves. Within one study, the difference between two contacts was 1.00 eV off, which is worse than the 0.42 eV of predicting none. AlGaN₂, BN, most compounds and interface energies are unchecked. That comparison came before the search was made to favour stoichiometric faces, and a rerun of most of its cases was still worse than predicting none. The calculated gaps of GaN and AlN are 3.15 and 5.61 eV, against a measured 3.43 (Liu et al., MRS Proceedings) and 6.02 (Physical Review B 82, 075208, 2010). So these values are this method's, and aren't known to be a real contact's.", "properties": {}}, "notes": ["every interface is clean and at 0 K; the search lets the outer 3 to 4 Å of each crystal mix, which for a reactive metal can take up most or all of the contact, as that may be only 11 Å thick", "the search is short and can miss the lowest arrangement, and the barriers have no image lowering or band bending", "the k-mesh is shifted to leave out the zone's centre, so states at a band's very edge aren't sampled; a negative barrier means that the Fermi level lies in the band, and its size is rough", "VASP supplied the band edges' small steps from the k-mesh to the true extrema, and the spin–orbit shift", "in choosing the cells, any more or less N than a stoichiometric face has was priced at whichever end of the semiconductor's range of chemical potentials favours it least"], "electron_barrier_eV": 3.16, "hole_barrier_eV": 2.62, "hse06_band_gap_eV": 5.78, "interface_energy_J_per_m2": 4.13, "interface_energy_with_no_reservoir_J_per_m2": 4.13, "values_are": "means over the cells", "cells_without_a_result": 0, "barrier_standard_error_eV": 0.16, "barrier_standard_error_is": "from these cells' scatter", "chemical_potentials_against_the_elements_eV": {"B": -1.32, "N": -1.32, "W": 0.13, "Ge": 0.13}, "cells": [{"contact_face": "(001)", "contact_strains_percent": [3.1, -2.7], "area_angstrom2": 55.4, "formula": "B84Ge34N84W15", "electron_barrier_eV": 2.94, "hole_barrier_eV": 2.84, "interface_energy_J_per_m2": 4.31, "rough_electron_barriers_at_the_semiconductors_upper_and_lower_faces_from_the_field_in_its_middle_eV": [2.69, 3.2], "k_mesh": [4, 4, 1], "largest_force_eV_per_angstrom": 0.224, "relaxation_settled": true, "thickest_mixed_layer_angstrom": 0.0, "contact_atoms": 49, "contact_atoms_over_3.6_angstrom_from_the_semiconductors": 41, "structure_from_the_learned_potential": {"lattice_angstrom": [[0.0, 7.227, 0.0], [-7.665, 0.0, 0.0], [2.864, -1.007, 34.169]], "species": ["W", "W", "W", "W", "W", "Ge", "Ge", "Ge", "Ge", "Ge", "Ge", "Ge", "N", "N", "N", "N", "N", "N", "B", "B", "B", "B", "B", "B", "B", "B", "B", "B", "N", "B", "B", "N", "N", "N", "N", "N", "N", "N", "N", "N", "N", "N", "B", "B", "B", "B", "B", "B", "B", "B", "N", "B", "N", "N", "B", "N", "B", "B", "N", "N", "N", "N", "N", "N", "N", "N", "B", "B", "B", "B", "B", "B", "N", "N", "N", "N", "N", "N", "B", "B", "B", "B", "B", "B", "N", "N", "N", "N", "N", "N", "B", "B", "B", "B", "B", "B", "N", "N", "N", "N", "N", "N", "B", "B", "B", "B", "B", "B", "N", "N", "N", "N", "N", "N", "B", "B", "B", "B", "B", "B", "N", "N", "N", "N", "N", "N", "B", "B", "B", "B", "B", "B", "B", "B", "B", "N", "B", "N", "N", "N", "N", "B", "N", "B", "B", "N", "B", "B", "N", "N", "N", "N", "B", "B", "B", "N", "B", "N", "B", "B", "N", "N", "B", "N", "B", "N", "N", "B", "B", "B", "B", "B", "N", "B", "N", "B", "N", "N", "N", "N", "Ge", "Ge", "Ge", "Ge", "Ge", "Ge", "Ge", "W", "W", "W", "W", "W", "Ge", "Ge", "Ge", "Ge", "Ge", "Ge", "Ge", "Ge", "Ge", "Ge", "W", "W", "W", "W", "W", "Ge", "Ge", "Ge", "Ge", "Ge", "Ge", "Ge", "Ge", "Ge", "Ge"], "cartesian_positions_angstrom": [[-0.449, 7.03, -13.004], [-1.972, 2.677, -13.067], [-5.042, 1.222, -13.007], [-6.577, 4.12, -13.019], [-3.474, 5.561, -12.972], [-5.6, 6.27, -11.564], [-4.256, 3.341, -11.59], [-1.25, 4.745, -11.607], [-7.454, 1.992, -11.49], [-2.698, 0.491, -11.573], [-0.023, 6.463, -10.348], [-1.961, 2.116, -9.854], [-6.386, 4.441, -8.294], [-3.825, 4.454, -8.303], [-3.828, 0.836, -8.286], [-6.379, 0.869, -8.292], [-1.263, 4.467, -8.25], [-1.322, 0.862, -8.286], [-7.649, 0.079, -8.279], [-2.538, 3.699, -8.213], [-5.096, 3.8, -8.075], [-5.121, 0.197, -8.07], [-7.661, 3.798, -8.056], [-2.591, 0.154, -8.026], [-3.831, 5.396, -7.072], [-6.386, 1.798, -7.057], [-6.395, 5.425, -7.059], [-1.285, 1.811, -7.005], [-5.11, 6.296, -7.066], [-1.269, 5.41, -7.048], [-3.831, 1.812, -7.024], [-7.671, 6.312, -7.065], [-7.667, 2.676, -7.046], [-5.105, 2.687, -7.048], [-2.558, 2.683, -7.012], [-2.556, 6.289, -7.048], [-6.387, 4.517, -5.747], [-3.836, 4.509, -5.746], [-1.278, 0.895, -5.745], [-3.835, 0.899, -5.738], [-6.387, 0.898, -5.745], [-1.273, 4.513, -5.734], [-7.661, -0.004, -5.748], [-5.112, 0.001, -5.724], [-2.553, 3.615, -5.729], [-5.111, 3.614, -5.72], [0.003, 3.617, -5.715], [-2.557, -0.001, -5.707], [-6.386, 5.421, -4.466], [-3.83, 1.809, -4.457], [-5.109, 6.321, -4.477], [-3.832, 5.416, -4.468], [-2.555, 6.318, -4.47], [-0.001, 2.705, -4.472], [-1.276, 1.805, -4.46], [-5.111, 2.706, -4.471], [-6.388, 1.804, -4.465], [-1.271, 5.419, -4.464], [-2.554, 2.707, -4.468], [-7.661, 6.322, -4.479], [-1.278, 4.517, -3.194], [-1.278, 0.903, -3.194], [-6.387, 4.517, -3.194], [-6.387, 0.903, -3.194], [-3.832, 4.517, -3.194], [-3.832, 0.903, -3.194], [0.0, 0.0, -3.194], [0.0, 3.613, -3.194], [-5.11, 0.0, -3.194], [-5.11, 3.613, -3.194], [-2.555, 0.0, -3.194], [-2.555, 3.613, -3.194], [0.0, 6.323, -1.916], [0.0, 2.71, -1.916], [-5.11, 6.323, -1.916], [-5.11, 2.71, -1.916], [-2.555, 6.323, -1.916], [-2.555, 2.71, -1.916], [-6.387, 1.807, -1.916], [-6.387, 5.42, -1.916], [-3.832, 1.807, -1.916], [-3.832, 5.42, -1.916], [-1.278, 1.807, -1.916], [-1.278, 5.42, -1.916], [-6.387, 0.903, -0.639], [-6.387, 4.517, -0.639], [-3.832, 0.903, -0.639], [-3.832, 4.517, -0.639], [-1.278, 0.903, -0.639], [-1.278, 4.517, -0.639], [-5.11, 3.613, -0.639], [-5.11, 7.227, -0.639], [-2.555, 3.613, -0.639], [-2.555, 7.227, -0.639], [0.0, 3.613, -0.639], [0.0, 7.227, -0.639], [-5.11, 2.71, 0.639], [-5.11, 6.323, 0.639], [-2.555, 2.71, 0.639], [-2.555, 6.323, 0.639], [-7.665, 2.71, 0.639], [-7.665, 6.323, 0.639], [-3.832, 5.42, 0.639], [-3.832, 1.807, 0.639], [-1.278, 5.42, 0.639], [-1.278, 1.807, 0.639], [-6.387, 5.42, 0.639], [-6.387, 1.807, 0.639], [-3.832, 4.517, 1.916], [-3.832, 0.903, 1.916], [-1.278, 4.517, 1.916], [-1.278, 0.903, 1.916], [-6.387, 4.517, 1.916], [-6.387, 0.903, 1.916], [-2.555, 0.0, 1.916], [-2.555, 3.613, 1.916], [0.0, 0.0, 1.916], [0.0, 3.613, 1.916], [-5.11, 0.0, 1.916], [-5.11, 3.613, 1.916], [-2.555, 6.323, 3.194], [-2.555, 2.71, 3.194], [0.0, 6.323, 3.194], [0.0, 2.71, 3.194], [-5.11, 6.323, 3.194], [-5.11, 2.71, 3.194], [-1.278, 1.807, 3.194], [-1.278, 5.42, 3.194], [-6.387, 1.807, 3.194], [-6.387, 5.42, 3.194], [-3.832, 1.807, 3.194], [-3.832, 5.42, 3.194], [-5.11, 0.001, 4.459], [-7.664, -0.002, 4.46], [-0.006, 3.612, 4.461], [-1.282, 4.514, 4.473], [-2.555, 3.613, 4.461], [-6.389, 4.51, 4.472], [-6.387, 0.899, 4.467], [-1.281, 0.898, 4.474], [-3.831, 0.897, 4.475], [-5.109, 3.607, 4.467], [-3.834, 4.512, 4.475], [-2.554, -0.009, 4.472], [-6.392, 5.422, 5.706], [-7.668, 6.316, 5.735], [-1.284, 1.805, 5.715], [-3.835, 1.809, 5.72], [-7.671, 2.702, 5.746], [-5.108, 2.705, 5.746], [-5.11, 6.317, 5.751], [-2.561, 2.708, 5.746], [-3.83, 5.418, 5.726], [-6.388, 1.805, 5.73], [-1.278, 5.414, 5.738], [-2.558, 6.312, 5.759], [-5.126, 0.019, 7.009], [-6.394, 0.891, 7.013], [-0.008, 3.601, 7.022], [-7.656, -0.008, 7.023], [-1.274, 4.492, 7.04], [-6.39, 4.472, 7.045], [-2.548, 3.618, 7.047], [-1.28, 0.857, 7.053], [-5.11, 3.595, 7.063], [-3.836, 0.867, 7.07], [-3.837, 4.501, 7.07], [-2.555, 7.195, 7.079], [-6.403, 5.565, 8.037], [-1.3, 1.95, 8.046], [-3.84, 2.003, 8.077], [-3.81, 5.597, 8.115], [-7.634, 6.284, 8.253], [-1.257, 5.494, 8.259], [-5.099, 2.674, 8.286], [-6.358, 1.851, 8.279], [-2.546, 2.636, 8.292], [-0.031, 2.646, 8.314], [-2.552, 6.256, 8.331], [-5.144, 6.252, 8.344], [-6.105, 0.385, 9.828], [-0.602, 3.939, 9.89], [-6.148, 3.844, 11.586], [-4.445, 0.96, 11.632], [-1.338, 2.366, 11.661], [-7.462, 6.699, 11.707], [-2.94, 5.254, 11.677], [-2.152, 0.223, 13.064], [-3.707, 3.104, 13.081], [-5.243, 5.99, 13.128], [-6.769, 1.673, 13.136], [-0.64, 4.576, 13.148], [-7.537, 6.736, 14.385], [-5.993, 3.832, 14.343], [-4.464, 0.941, 14.338], [-2.939, 5.286, 14.344], [-1.424, 2.396, 14.356], [-2.172, 0.226, 15.787], [-0.633, 4.553, 15.797], [-6.768, 1.677, 15.794], [-5.234, 6.0, 15.784], [-3.706, 3.113, 15.784], [-4.463, 0.947, 17.124], [-2.938, 5.282, 17.131], [-1.413, 2.392, 17.144], [-7.545, 6.728, 17.133], [-6.001, 3.84, 17.136], [-2.175, 0.22, 18.476], [-0.636, 4.561, 18.476], [-6.766, 1.665, 18.464], [-5.238, 6.016, 18.457], [-3.702, 3.109, 18.474], [-4.459, 0.94, 19.923], [-2.961, 5.284, 19.922], [-1.412, 2.402, 19.914], [-7.553, 6.725, 19.904], [-5.983, 3.849, 19.894]]}, "structure_relaxed_in_r2scan": {"lattice_angstrom": [[0.0, 7.227, 0.0], [-7.665, 0.0, 0.0], [2.776, -1.006, 34.411]], "species": ["W", "W", "W", "W", "W", "Ge", "Ge", "Ge", "Ge", "Ge", "Ge", "Ge", "N", "N", "N", "N", "N", "N", "B", "B", "B", "B", "B", "B", "B", "B", "B", "B", "N", "B", "B", "N", "N", "N", "N", "N", "N", "N", "N", "N", "N", "N", "B", "B", "B", "B", "B", "B", "B", "B", "N", "B", "N", "N", "B", "N", "B", "B", "N", "N", "N", "N", "N", "N", "N", "N", "B", "B", "B", "B", "B", "B", "N", "N", "N", "N", "N", "N", "B", "B", "B", "B", "B", "B", "N", "N", "N", "N", "N", "N", "B", "B", "B", "B", "B", "B", "N", "N", "N", "N", "N", "N", "B", "B", "B", "B", "B", "B", "N", "N", "N", "N", "N", "N", "B", "B", "B", "B", "B", "B", "N", "N", "N", "N", "N", "N", "B", "B", "B", "B", "B", "B", "B", "B", "B", "N", "B", "N", "N", "N", "N", "B", "N", "B", "B", "N", "B", "B", "N", "N", "N", "N", "B", "B", "B", "N", "B", "N", "B", "B", "N", "N", "B", "N", "B", "N", "N", "B", "B", "B", "B", "B", "N", "B", "N", "B", "N", "N", "N", "N", "Ge", "Ge", "Ge", "Ge", "Ge", "Ge", "Ge", "W", "W", "W", "W", "W", "Ge", "Ge", "Ge", "Ge", "Ge", "Ge", "Ge", "Ge", "Ge", "Ge", "W", "W", "W", "W", "W", "Ge", "Ge", "Ge", "Ge", "Ge", "Ge", "Ge", "Ge", "Ge", "Ge"], "cartesian_positions_angstrom": [[-0.399, 7.121, -13.073], [-1.951, 2.738, -13.218], [-4.9, 1.233, -13.146], [-6.53, 4.151, -13.101], [-3.427, 5.583, -13.028], [-5.571, 6.262, -11.684], [-4.225, 3.359, -11.678], [-1.208, 4.749, -11.67], [-7.601, 2.149, -11.538], [-2.621, 0.557, -11.702], [0.028, 6.49, -10.448], [-2.045, 2.14, -9.902], [-6.383, 4.46, -8.286], [-3.831, 4.462, -8.297], [-3.828, 0.846, -8.284], [-6.376, 0.875, -8.305], [-1.257, 4.483, -8.263], [-1.33, 0.877, -8.294], [-7.651, 0.096, -8.289], [-2.536, 3.705, -8.242], [-5.099, 3.804, -8.088], [-5.121, 0.196, -8.088], [-7.661, 3.807, -8.068], [-2.587, 0.157, -8.036], [-3.831, 5.413, -7.087], [-6.386, 1.809, -7.08], [-6.395, 5.443, -7.079], [-1.286, 1.819, -7.022], [-5.111, 6.314, -7.06], [-1.269, 5.429, -7.07], [-3.829, 1.826, -7.046], [-7.671, 6.331, -7.068], [-7.665, 2.686, -7.05], [-5.106, 2.696, -7.053], [-2.556, 2.694, -7.024], [-2.556, 6.304, -7.035], [-6.388, 4.518, -5.745], [-3.836, 4.518, -5.748], [-1.276, 0.901, -5.739], [-3.837, 0.904, -5.737], [-6.39, 0.906, -5.747], [-1.278, 4.522, -5.739], [-7.661, 0.001, -5.755], [-5.117, 0.006, -5.734], [-2.557, 3.619, -5.744], [-5.11, 3.617, -5.736], [-0.003, 3.623, -5.73], [-2.559, 0.006, -5.716], [-6.391, 5.417, -4.477], [-3.833, 1.807, -4.468], [-5.113, 6.321, -4.473], [-3.836, 5.415, -4.478], [-2.556, 6.32, -4.468], [-0.002, 2.709, -4.472], [-1.278, 1.807, -4.466], [-5.112, 2.708, -4.471], [-6.391, 1.805, -4.475], [-1.274, 5.418, -4.473], [-2.555, 2.707, -4.467], [-7.664, 6.322, -4.474], [-1.278, 4.517, -3.194], [-1.278, 0.903, -3.194], [-6.387, 4.517, -3.194], [-6.387, 0.903, -3.194], [-3.832, 4.517, -3.194], [-3.832, 0.903, -3.194], [0.0, 0.0, -3.194], [0.0, 3.613, -3.194], [-5.11, 0.0, -3.194], [-5.11, 3.613, -3.194], [-2.555, 0.0, -3.194], [-2.555, 3.613, -3.194], [0.0, 6.323, -1.916], [0.0, 2.71, -1.916], [-5.11, 6.323, -1.916], [-5.11, 2.71, -1.916], [-2.555, 6.323, -1.916], [-2.555, 2.71, -1.916], [-6.387, 1.807, -1.916], [-6.387, 5.42, -1.916], [-3.832, 1.807, -1.916], [-3.832, 5.42, -1.916], [-1.278, 1.807, -1.916], [-1.278, 5.42, -1.916], [-6.387, 0.903, -0.639], [-6.387, 4.517, -0.639], [-3.832, 0.903, -0.639], [-3.832, 4.517, -0.639], [-1.278, 0.903, -0.639], [-1.278, 4.517, -0.639], [-5.11, 3.613, -0.639], [-5.11, 7.227, -0.639], [-2.555, 3.613, -0.639], [-2.555, 7.227, -0.639], [0.0, 3.613, -0.639], [0.0, 7.227, -0.639], [-5.11, 2.71, 0.639], [-5.11, 6.323, 0.639], [-2.555, 2.71, 0.639], [-2.555, 6.323, 0.639], [-7.665, 2.71, 0.639], [-7.665, 6.323, 0.639], [-3.832, 5.42, 0.639], [-3.832, 1.807, 0.639], [-1.278, 5.42, 0.639], [-1.278, 1.807, 0.639], [-6.387, 5.42, 0.639], [-6.387, 1.807, 0.639], [-3.832, 4.517, 1.916], [-3.832, 0.903, 1.916], [-1.278, 4.517, 1.916], [-1.278, 0.903, 1.916], [-6.387, 4.517, 1.916], [-6.387, 0.903, 1.916], [-2.555, 0.0, 1.916], [-2.555, 3.613, 1.916], [0.0, 0.0, 1.916], [0.0, 3.613, 1.916], [-5.11, 0.0, 1.916], [-5.11, 3.613, 1.916], [-2.555, 6.323, 3.194], [-2.555, 2.71, 3.194], [0.0, 6.323, 3.194], [0.0, 2.71, 3.194], [-5.11, 6.323, 3.194], [-5.11, 2.71, 3.194], [-1.278, 1.807, 3.194], [-1.278, 5.42, 3.194], [-6.387, 1.807, 3.194], [-6.387, 5.42, 3.194], [-3.832, 1.807, 3.194], [-3.832, 5.42, 3.194], [-5.112, 0.002, 4.464], [-7.664, -0.005, 4.468], [-0.005, 3.613, 4.466], [-1.28, 4.511, 4.468], [-2.555, 3.615, 4.466], [-6.387, 4.51, 4.471], [-6.387, 0.9, 4.467], [-1.274, 0.904, 4.474], [-3.832, 0.899, 4.476], [-5.108, 3.609, 4.475], [-3.833, 4.517, 4.478], [-2.55, -0.002, 4.473], [-6.393, 5.422, 5.717], [-7.662, 6.322, 5.738], [-1.28, 1.811, 5.724], [-3.834, 1.814, 5.732], [-7.663, 2.704, 5.739], [-5.108, 2.71, 5.745], [-5.109, 6.319, 5.743], [-2.557, 2.716, 5.742], [-3.823, 5.425, 5.74], [-6.383, 1.803, 5.746], [-1.274, 5.417, 5.745], [-2.552, 6.322, 5.749], [-5.125, 0.027, 7.022], [-6.394, 0.901, 7.018], [-0.009, 3.605, 7.034], [-7.656, 0.004, 7.042], [-1.268, 4.505, 7.028], [-6.389, 4.486, 7.044], [-2.545, 3.641, 7.063], [-1.278, 0.876, 7.045], [-5.107, 3.607, 7.083], [-3.838, 0.884, 7.062], [-3.836, 4.521, 7.07], [-2.554, 7.211, 7.089], [-6.401, 5.578, 8.038], [-1.3, 1.962, 8.05], [-3.838, 2.002, 8.093], [-3.803, 5.615, 8.121], [-7.627, 6.292, 8.258], [-1.253, 5.479, 8.3], [-5.09, 2.675, 8.293], [-6.358, 1.852, 8.304], [-2.547, 2.647, 8.277], [-0.037, 2.661, 8.313], [-2.55, 6.272, 8.326], [-5.138, 6.274, 8.324], [-6.081, 0.362, 9.858], [-0.695, 3.965, 9.911], [-6.334, 3.938, 11.612], [-4.555, 0.948, 11.759], [-1.356, 2.516, 11.774], [-7.425, 6.696, 11.768], [-2.955, 5.285, 11.748], [-2.264, 0.287, 13.136], [-3.668, 3.12, 13.171], [-5.257, 6.012, 13.203], [-6.811, 1.737, 13.195], [-0.681, 4.664, 13.26], [-7.545, 6.794, 14.461], [-6.03, 3.874, 14.415], [-4.516, 0.978, 14.456], [-2.967, 5.332, 14.432], [-1.427, 2.443, 14.471], [-2.2, 0.264, 15.893], [-0.653, 4.599, 15.917], [-6.795, 1.725, 15.903], [-5.272, 6.046, 15.893], [-3.729, 3.151, 15.896], [-4.492, 0.989, 17.225], [-2.974, 5.325, 17.234], [-1.446, 2.435, 17.248], [-7.55, 6.774, 17.21], [-6.021, 3.878, 17.228], [-2.198, 0.264, 18.567], [-0.663, 4.597, 18.573], [-6.787, 1.709, 18.558], [-5.253, 6.059, 18.555], [-3.736, 3.144, 18.575], [-4.49, 0.98, 20.065], [-2.993, 5.32, 20.048], [-1.467, 2.449, 20.035], [-7.565, 6.751, 20.001], [-5.995, 3.91, 20.043]]}}, {"contact_face": "(101)", "contact_strains_percent": [0.2, -5.8], "area_angstrom2": 55.4, "formula": "B84Ge37N84W16", "electron_barrier_eV": 3.48, "hole_barrier_eV": 2.3, "interface_energy_J_per_m2": 4.07, "k_mesh": [4, 4, 1], "largest_force_eV_per_angstrom": 0.279, "relaxation_settled": true, "thickest_mixed_layer_angstrom": 0.0, "contact_atoms": 53, "contact_atoms_over_3.6_angstrom_from_the_semiconductors": 40, "structure_from_the_learned_potential": {"lattice_angstrom": [[5.11, 3.613, 0.0], [-5.11, 7.227, 0.0], [-0.722, 3.176, 34.249]], "species": ["Ge", "Ge", "Ge", "Ge", "W", "W", "W", "W", "Ge", "Ge", "Ge", "Ge", "Ge", "Ge", "N", "N", "B", "N", "N", "N", "B", "N", "B", "B", "B", "B", "B", "N", "B", "B", "N", "B", "N", "B", "N", "B", "N", "N", "B", "B", "N", "N", "N", "N", "N", "B", "N", "B", "B", "B", "B", "B", "B", "N", "B", "B", "N", "N", "N", "B", "N", "N", "N", "N", "N", "N", "N", "N", "B", "B", "B", "B", "B", "B", "N", "N", "N", "N", "N", "N", "B", "B", "B", "B", "B", "B", "N", "N", "N", "N", "N", "N", "B", "B", "B", "B", "B", "B", "N", "N", "N", "N", "N", "N", "B", "B", "B", "B", "B", "B", "N", "N", "N", "N", "N", "N", "B", "B", "B", "B", "B", "B", "N", "N", "N", "N", "N", "N", "B", "B", "B", "B", "B", "B", "N", "B", "N", "N", "N", "B", "N", "B", "B", "B", "B", "N", "B", "B", "B", "N", "N", "N", "N", "B", "N", "B", "N", "B", "N", "B", "B", "B", "N", "N", "N", "N", "B", "B", "B", "N", "B", "B", "B", "B", "N", "N", "N", "B", "N", "N", "N", "B", "Ge", "Ge", "Ge", "Ge", "Ge", "Ge", "Ge", "W", "W", "W", "W", "Ge", "Ge", "Ge", "Ge", "Ge", "Ge", "Ge", "Ge", "W", "W", "W", "W", "Ge", "Ge", "Ge", "Ge", "Ge", "Ge", "Ge", "Ge", "W", "W", "W", "W", "Ge", "Ge", "Ge", "Ge"], "cartesian_positions_angstrom": [[-2.653, 4.757, -13.526], [-0.088, 6.569, -13.479], [1.167, 2.098, -13.411], [3.687, 3.902, -13.347], [-1.207, 2.711, -12.513], [-2.493, 7.264, -12.521], [0.022, 9.097, -12.494], [1.348, 4.53, -12.374], [0.328, 0.632, -11.351], [2.8, 2.405, -11.296], [-2.809, 4.946, -11.099], [-0.173, 6.678, -11.042], [0.144, 3.205, -10.391], [2.406, 5.988, -10.309], [3.837, 4.433, -8.291], [-1.285, 4.482, -8.28], [0.009, 3.726, -8.278], [-3.84, 8.045, -8.28], [1.257, 8.085, -8.275], [-1.293, 8.076, -8.278], [-2.562, 3.721, -8.226], [1.311, 4.485, -8.248], [-0.01, 7.414, -8.071], [0.0, 0.164, -8.053], [2.559, 3.794, -8.042], [-2.56, 7.403, -8.056], [-1.273, 5.402, -7.079], [-0.003, 2.692, -7.069], [1.26, 1.815, -7.052], [-3.835, 5.408, -7.057], [0.0, 6.301, -7.052], [-1.274, 1.823, -7.052], [2.562, 6.308, -7.043], [1.29, 5.427, -7.045], [2.547, 2.679, -7.039], [-1.284, 9.036, -7.038], [-2.557, 6.293, -7.054], [-0.008, 9.912, -7.036], [-0.001, 3.611, -5.754], [-2.547, 3.617, -5.749], [-1.274, 4.516, -5.75], [3.829, 4.519, -5.742], [1.279, 4.515, -5.732], [1.279, 8.13, -5.739], [-1.281, 8.127, -5.735], [0.005, 7.222, -5.728], [1.271, 0.904, -5.742], [-2.56, 7.223, -5.73], [2.553, 3.618, -5.715], [-0.005, 0.004, -5.718], [-1.277, 5.414, -4.477], [-3.832, 5.418, -4.47], [-1.276, 1.813, -4.469], [0.001, 2.705, -4.476], [-1.279, 9.032, -4.464], [1.282, 5.422, -4.467], [2.554, 2.701, -4.47], [-2.557, 6.316, -4.476], [-0.001, 6.313, -4.47], [1.274, 1.81, -4.471], [-0.004, 9.929, -4.471], [2.558, 6.321, -4.478], [1.278, 8.13, -3.194], [1.278, 0.903, -3.194], [3.832, 4.517, -3.194], [-1.278, 4.517, -3.194], [-1.278, 8.13, -3.194], [1.278, 4.517, -3.194], [-2.555, 7.227, -3.194], [2.555, 3.613, -3.194], [0.0, 3.613, -3.194], [0.0, 7.227, -3.194], [-5.11, 7.227, -3.194], [-2.555, 3.613, -3.194], [-2.555, 6.323, -1.916], [2.555, 2.71, -1.916], [0.0, 2.71, -1.916], [0.0, 6.323, -1.916], [0.0, 9.936, -1.916], [2.555, 6.323, -1.916], [-1.278, 9.033, -1.916], [-1.278, 1.807, -1.916], [1.278, 5.42, -1.916], [-3.832, 5.42, -1.916], [1.278, 1.807, -1.916], [-1.278, 5.42, -1.916], [-1.278, 8.13, -0.639], [3.832, 4.517, -0.639], [1.278, 4.517, -0.639], [1.278, 8.13, -0.639], [1.278, 0.903, -0.639], [-1.278, 4.517, -0.639], [-5.11, 7.227, -0.639], [0.0, 3.613, -0.639], [-2.555, 3.613, -0.639], [-2.555, 7.227, -0.639], [2.555, 3.613, -0.639], [0.0, 7.227, -0.639], [0.0, 9.936, 0.639], [0.0, 2.71, 0.639], [2.555, 6.323, 0.639], [-2.555, 6.323, 0.639], [2.555, 2.71, 0.639], [0.0, 6.323, 0.639], [1.278, 1.807, 0.639], [1.278, 5.42, 0.639], [-1.278, 5.42, 0.639], [-1.278, 9.033, 0.639], [-1.278, 1.807, 0.639], [-3.832, 5.42, 0.639], [1.278, 0.903, 1.916], [1.278, 4.517, 1.916], [-1.278, 4.517, 1.916], [-1.278, 8.13, 1.916], [3.832, 4.517, 1.916], [1.278, 8.13, 1.916], [2.555, 3.613, 1.916], [-2.555, 3.613, 1.916], [0.0, 7.227, 1.916], [-5.11, 7.227, 1.916], [0.0, 3.613, 1.916], [-2.555, 7.227, 1.916], [2.555, 2.71, 3.194], [2.555, 6.323, 3.194], [0.0, 6.323, 3.194], [0.0, 9.936, 3.194], [0.0, 2.71, 3.194], [-2.555, 6.323, 3.194], [-1.278, 1.807, 3.194], [-1.278, 5.42, 3.194], [-3.832, 5.42, 3.194], [1.278, 1.807, 3.194], [1.278, 5.42, 3.194], [-1.278, 9.033, 3.194], [-1.28, 8.13, 4.474], [-2.555, 7.233, 4.459], [1.273, 4.521, 4.475], [-1.282, 4.505, 4.471], [1.272, 0.899, 4.474], [2.554, 3.624, 4.474], [1.273, 8.123, 4.475], [-0.007, 0.0, 4.476], [-0.005, 7.228, 4.465], [0.003, 3.618, 4.465], [-2.558, 3.604, 4.482], [3.834, 4.518, 4.486], [1.279, 1.82, 5.718], [-1.274, 5.42, 5.714], [-3.84, 5.425, 5.723], [-2.554, 6.325, 5.733], [2.555, 2.721, 5.742], [-0.006, 6.324, 5.727], [-0.01, 9.939, 5.746], [-1.285, 9.036, 5.744], [2.555, 6.32, 5.76], [1.278, 5.428, 5.748], [0.001, 2.715, 5.745], [-1.278, 1.807, 5.767], [-1.284, 8.118, 7.02], [-2.547, 7.245, 7.019], [0.012, 3.636, 7.015], [-0.017, 7.231, 7.024], [1.272, 4.518, 7.033], [-1.279, 4.487, 7.043], [1.271, 0.88, 7.048], [1.269, 8.097, 7.044], [2.56, 3.643, 7.058], [5.091, 3.612, 7.074], [2.544, 7.204, 7.083], [3.842, 4.52, 7.093], [-1.277, 5.601, 8.033], [1.302, 1.992, 8.035], [-3.843, 5.596, 8.043], [-1.277, 9.088, 8.261], [2.545, 2.666, 8.248], [-0.034, 6.304, 8.251], [-2.553, 6.251, 8.256], [1.251, 5.526, 8.245], [0.017, 9.87, 8.282], [0.033, 2.706, 8.286], [2.528, 6.289, 8.298], [-1.298, 1.91, 8.337], [0.619, 3.987, 9.939], [-1.456, 7.884, 10.05], [4.077, 4.958, 10.473], [-3.922, 7.392, 10.849], [-1.353, 4.942, 11.241], [2.66, 2.57, 11.256], [1.393, 6.729, 11.465], [0.278, 2.785, 12.39], [-0.98, 7.281, 12.519], [-3.531, 5.462, 12.59], [2.757, 4.687, 12.628], [0.386, 5.213, 13.395], [-0.799, 9.789, 13.346], [-2.059, 3.469, 13.465], [-3.399, 7.975, 13.409], [-0.65, 1.391, 14.498], [-1.943, 5.922, 14.552], [1.885, 3.199, 14.526], [0.606, 7.712, 14.56], [-4.304, 6.549, 15.586], [-0.461, 3.824, 15.568], [-1.751, 8.357, 15.556], [2.081, 5.645, 15.624], [-2.828, 4.458, 16.639], [1.004, 1.745, 16.624], [-0.272, 6.26, 16.644], [3.56, 3.557, 16.612], [-1.403, 2.44, 17.648], [-2.677, 6.959, 17.645], [1.156, 4.242, 17.656], [-0.132, 8.764, 17.646], [0.069, 0.355, 18.717], [-1.205, 4.868, 18.688], [2.629, 2.164, 18.712], [1.346, 6.684, 18.719], [-3.564, 5.472, 19.774], [0.249, 2.8, 19.756], [-0.986, 7.296, 19.798], [2.821, 4.61, 19.746]]}, "structure_relaxed_in_r2scan": {"lattice_angstrom": [[5.11, 3.613, 0.0], [-5.11, 7.227, 0.0], [-0.933, 3.387, 34.204]], "species": ["Ge", "Ge", "Ge", "Ge", "W", "W", "W", "W", "Ge", "Ge", "Ge", "Ge", "Ge", "Ge", "N", "N", "B", "N", "N", "N", "B", "N", "B", "B", "B", "B", "B", "N", "B", "B", "N", "B", "N", "B", "N", "B", "N", "N", "B", "B", "N", "N", "N", "N", "N", "B", "N", "B", "B", "B", "B", "B", "B", "N", "B", "B", "N", "N", "N", "B", "N", "N", "N", "N", "N", "N", "N", "N", "B", "B", "B", "B", "B", "B", "N", "N", "N", "N", "N", "N", "B", "B", "B", "B", "B", "B", "N", "N", "N", "N", "N", "N", "B", "B", "B", "B", "B", "B", "N", "N", "N", "N", "N", "N", "B", "B", "B", "B", "B", "B", "N", "N", "N", "N", "N", "N", "B", "B", "B", "B", "B", "B", "N", "N", "N", "N", "N", "N", "B", "B", "B", "B", "B", "B", "N", "B", "N", "N", "N", "B", "N", "B", "B", "B", "B", "N", "B", "B", "B", "N", "N", "N", "N", "B", "N", "B", "N", "B", "N", "B", "B", "B", "N", "N", "N", "N", "B", "B", "B", "N", "B", "B", "B", "B", "N", "N", "N", "B", "N", "N", "N", "B", "Ge", "Ge", "Ge", "Ge", "Ge", "Ge", "Ge", "W", "W", "W", "W", "Ge", "Ge", "Ge", "Ge", "Ge", "Ge", "Ge", "Ge", "W", "W", "W", "W", "Ge", "Ge", "Ge", "Ge", "Ge", "Ge", "Ge", "Ge", "W", "W", "W", "W", "Ge", "Ge", "Ge", "Ge"], "cartesian_positions_angstrom": [[-2.5, 4.59, -13.404], [0.073, 6.393, -13.356], [1.331, 1.921, -13.34], [3.862, 3.7, -13.318], [-1.04, 2.468, -12.383], [-2.336, 7.103, -12.379], [0.191, 8.932, -12.424], [1.568, 4.333, -12.244], [0.476, 0.404, -11.273], [3.029, 2.175, -11.204], [-2.574, 4.817, -10.888], [-0.095, 6.556, -10.825], [0.18, 3.211, -10.367], [2.374, 5.775, -10.126], [3.831, 4.453, -8.287], [-1.288, 4.484, -8.301], [0.012, 3.713, -8.311], [-3.839, 8.065, -8.284], [1.261, 8.103, -8.278], [-1.297, 8.091, -8.279], [-2.566, 3.697, -8.249], [1.329, 4.506, -8.256], [-0.006, 7.406, -8.121], [-0.0, 0.172, -8.065], [2.566, 3.793, -8.033], [-2.559, 7.408, -8.057], [-1.277, 5.411, -7.091], [0.004, 2.708, -7.065], [1.26, 1.828, -7.058], [-3.829, 5.416, -7.066], [-0.0, 6.31, -7.064], [-1.273, 1.842, -7.048], [2.562, 6.321, -7.032], [1.29, 5.442, -7.04], [2.55, 2.694, -7.033], [-1.283, 9.046, -7.053], [-2.556, 6.306, -7.047], [-0.004, 9.922, -7.044], [0.001, 3.618, -5.76], [-2.548, 3.617, -5.747], [-1.272, 4.514, -5.756], [3.837, 4.518, -5.74], [1.28, 4.519, -5.739], [1.275, 8.123, -5.746], [-1.283, 8.128, -5.743], [-0.003, 7.226, -5.736], [1.275, 0.903, -5.744], [-2.557, 7.223, -5.725], [2.554, 3.626, -5.715], [-0.0, 0.003, -5.721], [-1.274, 5.412, -4.481], [-3.832, 5.409, -4.477], [-1.274, 1.81, -4.469], [0.002, 2.709, -4.475], [-1.28, 9.028, -4.471], [1.279, 5.419, -4.47], [2.553, 2.708, -4.468], [-2.556, 6.314, -4.469], [0.0, 6.318, -4.471], [1.274, 1.805, -4.472], [-0.002, 9.93, -4.467], [2.558, 6.32, -4.468], [1.278, 8.13, -3.194], [1.278, 0.903, -3.194], [3.832, 4.517, -3.194], [-1.278, 4.517, -3.194], [-1.278, 8.13, -3.194], [1.278, 4.517, -3.194], [-2.555, 7.227, -3.194], [2.555, 3.613, -3.194], [0.0, 3.613, -3.194], [0.0, 7.227, -3.194], [-5.11, 7.227, -3.194], [-2.555, 3.613, -3.194], [-2.555, 6.323, -1.916], [2.555, 2.71, -1.916], [0.0, 2.71, -1.916], [0.0, 6.323, -1.916], [0.0, 9.936, -1.916], [2.555, 6.323, -1.916], [-1.278, 9.033, -1.916], [-1.278, 1.807, -1.916], [1.278, 5.42, -1.916], [-3.832, 5.42, -1.916], [1.278, 1.807, -1.916], [-1.278, 5.42, -1.916], [-1.278, 8.13, -0.639], [3.832, 4.517, -0.639], [1.278, 4.517, -0.639], [1.278, 8.13, -0.639], [1.278, 0.903, -0.639], [-1.278, 4.517, -0.639], [-5.11, 7.227, -0.639], [0.0, 3.613, -0.639], [-2.555, 3.613, -0.639], [-2.555, 7.227, -0.639], [2.555, 3.613, -0.639], [0.0, 7.227, -0.639], [0.0, 9.936, 0.639], [0.0, 2.71, 0.639], [2.555, 6.323, 0.639], [-2.555, 6.323, 0.639], [2.555, 2.71, 0.639], [0.0, 6.323, 0.639], [1.278, 1.807, 0.639], [1.278, 5.42, 0.639], [-1.278, 5.42, 0.639], [-1.278, 9.033, 0.639], [-1.278, 1.807, 0.639], [-3.832, 5.42, 0.639], [1.278, 0.903, 1.916], [1.278, 4.517, 1.916], [-1.278, 4.517, 1.916], [-1.278, 8.13, 1.916], [3.832, 4.517, 1.916], [1.278, 8.13, 1.916], [2.555, 3.613, 1.916], [-2.555, 3.613, 1.916], [0.0, 7.227, 1.916], [-5.11, 7.227, 1.916], [0.0, 3.613, 1.916], [-2.555, 7.227, 1.916], [2.555, 2.71, 3.194], [2.555, 6.323, 3.194], [0.0, 6.323, 3.194], [0.0, 9.936, 3.194], [0.0, 2.71, 3.194], [-2.555, 6.323, 3.194], [-1.278, 1.807, 3.194], [-1.278, 5.42, 3.194], [-3.832, 5.42, 3.194], [1.278, 1.807, 3.194], [1.278, 5.42, 3.194], [-1.278, 9.033, 3.194], [-1.28, 8.131, 4.466], [-2.555, 7.23, 4.464], [1.276, 4.515, 4.471], [-1.282, 4.514, 4.473], [1.276, 0.906, 4.472], [2.558, 3.619, 4.471], [1.277, 8.126, 4.47], [-0.006, 0.002, 4.476], [-0.003, 7.225, 4.468], [-0.002, 3.615, 4.467], [-2.556, 3.605, 4.48], [3.832, 4.522, 4.485], [1.281, 1.824, 5.723], [-1.283, 5.424, 5.725], [-3.839, 5.42, 5.726], [-2.562, 6.324, 5.733], [2.557, 2.723, 5.741], [-0.007, 6.32, 5.732], [0.0, 9.942, 5.744], [-1.279, 9.04, 5.743], [2.556, 6.317, 5.76], [1.278, 5.425, 5.747], [0.001, 2.715, 5.747], [-1.279, 1.808, 5.774], [-1.28, 8.126, 7.011], [-2.545, 7.25, 7.029], [0.01, 3.634, 7.021], [-0.016, 7.231, 7.038], [1.273, 4.515, 7.031], [-1.28, 4.484, 7.052], [1.275, 0.892, 7.04], [1.272, 8.102, 7.044], [2.557, 3.632, 7.073], [5.096, 3.618, 7.079], [2.543, 7.201, 7.096], [3.834, 4.512, 7.088], [-1.281, 5.587, 8.063], [1.306, 1.984, 8.048], [-3.837, 5.594, 8.046], [-1.263, 9.088, 8.258], [2.542, 2.665, 8.286], [-0.04, 6.306, 8.261], [-2.554, 6.259, 8.253], [1.248, 5.519, 8.257], [0.032, 9.885, 8.285], [0.036, 2.709, 8.293], [2.532, 6.279, 8.331], [-1.296, 1.892, 8.336], [0.553, 3.937, 9.893], [-1.3, 7.907, 10.012], [4.124, 4.926, 10.47], [-3.767, 7.262, 10.782], [-1.385, 4.951, 11.19], [2.646, 2.61, 11.17], [1.409, 6.704, 11.415], [0.283, 2.724, 12.31], [-0.975, 7.232, 12.392], [-3.532, 5.412, 12.575], [2.737, 4.686, 12.594], [0.381, 5.181, 13.369], [-0.803, 9.747, 13.359], [-2.04, 3.444, 13.471], [-3.391, 7.943, 13.414], [-0.67, 1.395, 14.486], [-1.959, 5.912, 14.55], [1.863, 3.198, 14.523], [0.582, 7.686, 14.542], [-4.328, 6.542, 15.552], [-0.468, 3.82, 15.566], [-1.762, 8.335, 15.532], [2.073, 5.635, 15.618], [-2.842, 4.446, 16.642], [0.994, 1.723, 16.637], [-0.282, 6.243, 16.657], [3.553, 3.544, 16.607], [-1.43, 2.444, 17.668], [-2.702, 6.956, 17.68], [1.134, 4.253, 17.67], [-0.149, 8.769, 17.663], [0.051, 0.349, 18.739], [-1.236, 4.878, 18.712], [2.62, 2.156, 18.735], [1.312, 6.689, 18.739], [-3.607, 5.49, 19.813], [0.248, 2.797, 19.777], [-1.017, 7.306, 19.864], [2.799, 4.597, 19.777]]}}, {"contact_face": "(101)", "contact_strains_percent": [0.6, -6.2], "area_angstrom2": 55.4, "formula": "B84Ge38N84W16", "electron_barrier_eV": 3.05, "hole_barrier_eV": 2.73, "interface_energy_J_per_m2": 4.0, "rough_electron_barriers_at_the_semiconductors_upper_and_lower_faces_from_the_field_in_its_middle_eV": [3.14, 2.97], "k_mesh": [6, 2, 1], "largest_force_eV_per_angstrom": 0.256, "relaxation_settled": true, "thickest_mixed_layer_angstrom": 0.0, "contact_atoms": 54, "contact_atoms_over_3.6_angstrom_from_the_semiconductors": 41, "structure_from_the_learned_potential": {"lattice_angstrom": [[-2.555, 3.613, 0.0], [-10.22, -7.227, 0.0], [-1.698, -3.24, 34.16]], "species": ["Ge", "Ge", "Ge", "Ge", "W", "W", "W", "W", "Ge", "Ge", "Ge", "Ge", "Ge", "Ge", "Ge", "N", "N", "B", "B", "N", "N", "B", "N", "N", "B", "B", "B", "N", "B", "B", "N", "N", "B", "N", "N", "B", "B", "B", "N", "N", "B", "N", "B", "N", "N", "B", "N", "N", "B", "B", "B", "B", "N", "B", "N", "B", "N", "N", "B", "N", "B", "B", "N", "N", "N", "N", "N", "N", "N", "B", "B", "B", "B", "B", "B", "N", "N", "N", "N", "N", "N", "B", "B", "B", "B", "B", "B", "N", "N", "N", "N", "N", "N", "B", "B", "B", "B", "B", "B", "N", "N", "N", "N", "N", "N", "B", "B", "B", "B", "B", "B", "N", "N", "N", "N", "N", "N", "B", "B", "B", "B", "B", "B", "N", "N", "N", "N", "N", "N", "B", "B", "B", "B", "B", "B", "N", "N", "B", "B", "N", "N", "N", "N", "B", "B", "B", "B", "B", "B", "N", "B", "N", "N", "B", "N", "N", "B", "N", "B", "N", "B", "N", "B", "N", "B", "N", "N", "B", "N", "B", "B", "B", "B", "B", "N", "N", "B", "N", "B", "N", "B", "N", "N", "Ge", "Ge", "Ge", "Ge", "Ge", "Ge", "Ge", "W", "W", "W", "W", "Ge", "Ge", "Ge", "Ge", "Ge", "Ge", "Ge", "Ge", "W", "W", "W", "W", "Ge", "Ge", "Ge", "Ge", "Ge", "Ge", "Ge", "Ge", "W", "W", "W", "W", "Ge", "Ge", "Ge", "Ge"], "cartesian_positions_angstrom": [[-4.576, -1.504, -13.466], [-6.535, -4.175, -13.377], [-2.63, 1.226, -13.21], [-10.954, -3.276, -13.157], [-6.62, -0.212, -12.528], [-2.166, -1.181, -12.364], [-10.419, -5.626, -12.311], [-8.478, -2.821, -12.355], [-4.366, -0.012, -11.352], [-5.993, -2.464, -11.378], [-7.956, -5.035, -11.209], [-2.47, 2.979, -11.034], [-8.208, -1.573, -9.929], [-2.326, -1.336, -9.845], [-10.545, -5.066, -9.816], [-6.36, 0.828, -8.352], [-3.854, 0.878, -8.313], [-2.533, 0.054, -8.299], [-10.236, -3.588, -8.292], [-1.218, 0.897, -8.282], [-8.907, -2.792, -8.298], [-5.129, -3.574, -8.292], [-6.402, -2.76, -8.274], [-8.95, -6.349, -8.245], [-5.109, 0.16, -8.075], [-10.185, -7.062, -8.054], [-7.639, -3.468, -8.041], [-5.098, -0.942, -7.073], [-3.815, -1.822, -7.064], [-6.385, -1.821, -7.047], [-7.653, -4.569, -7.04], [-2.546, 2.68, -7.043], [-3.833, 1.809, -7.03], [-7.658, -0.932, -7.041], [-2.548, -0.905, -7.024], [-8.923, -1.828, -7.027], [-8.941, -5.432, -7.017], [-11.478, -5.411, -7.006], [-10.208, -4.529, -7.0], [-3.824, -2.719, -5.767], [-5.103, -3.622, -5.743], [-3.83, 0.902, -5.746], [-2.551, -0.001, -5.735], [-1.27, 0.901, -5.741], [-6.381, -2.716, -5.747], [-10.213, -3.62, -5.726], [-8.94, -6.334, -5.73], [-8.933, -2.72, -5.747], [-5.102, 0.002, -5.722], [-7.653, -3.614, -5.714], [-10.217, -7.221, -5.705], [-3.824, -1.812, -4.472], [-7.659, -0.909, -4.473], [-3.836, 1.806, -4.458], [-5.106, -0.91, -4.478], [-6.384, -1.813, -4.464], [-2.554, 2.699, -4.471], [-2.554, -0.903, -4.469], [-11.494, -5.425, -4.454], [-7.661, -4.52, -4.473], [-8.941, -5.424, -4.458], [-8.936, -1.811, -4.464], [-10.222, -4.524, -4.463], [-3.832, -2.71, -3.194], [-3.832, 0.903, -3.194], [-1.278, 0.903, -3.194], [-8.942, -6.323, -3.194], [-8.942, -2.71, -3.194], [-6.387, -2.71, -3.194], [-2.555, 0.0, -3.194], [0.0, 0.0, -3.194], [-10.22, -3.613, -3.194], [-7.665, -3.613, -3.194], [-5.11, -3.613, -3.194], [-5.11, 0.0, -3.194], [-2.555, -0.903, -1.916], [-2.555, 2.71, -1.916], [-10.22, -4.517, -1.916], [-7.665, -4.517, -1.916], [-7.665, -0.903, -1.916], [-5.11, -0.903, -1.916], [-1.278, 1.807, -1.916], [-8.942, -5.42, -1.916], [-8.942, -1.807, -1.916], [-6.387, -1.807, -1.916], [-3.832, -1.807, -1.916], [-3.832, 1.807, -1.916], [-1.278, 0.903, -0.639], [-8.942, -6.323, -0.639], [-8.942, -2.71, -0.639], [-6.387, -2.71, -0.639], [-3.832, -2.71, -0.639], [-3.832, 0.903, -0.639], [-10.22, -3.613, -0.639], [-7.665, -3.613, -0.639], [-5.11, -3.613, -0.639], [-5.11, 0.0, -0.639], [-2.555, 0.0, -0.639], [0.0, 0.0, -0.639], [-10.22, -4.517, 0.639], [-7.665, -4.517, 0.639], [-7.665, -0.903, 0.639], [-5.11, -0.903, 0.639], [-2.555, -0.903, 0.639], [-2.555, 2.71, 0.639], [-8.942, -1.807, 0.639], [-6.387, -1.807, 0.639], [-3.832, -1.807, 0.639], [-3.832, 1.807, 0.639], [-1.278, 1.807, 0.639], [-8.942, -5.42, 0.639], [-8.942, -2.71, 1.916], [-6.387, -2.71, 1.916], [-3.832, -2.71, 1.916], [-3.832, 0.903, 1.916], [-1.278, 0.903, 1.916], [-8.942, -6.323, 1.916], [-5.11, -3.613, 1.916], [-5.11, 0.0, 1.916], [-2.555, 0.0, 1.916], [-2.555, 3.613, 1.916], [-10.22, -3.613, 1.916], [-7.665, -3.613, 1.916], [-7.665, -0.903, 3.194], [-5.11, -0.903, 3.194], [-2.555, -0.903, 3.194], [-2.555, 2.71, 3.194], [-10.22, -4.517, 3.194], [-7.665, -4.517, 3.194], [-3.832, -1.807, 3.194], [-3.832, 1.807, 3.194], [-1.278, 1.807, 3.194], [-8.942, -5.42, 3.194], [-8.942, -1.807, 3.194], [-6.387, -1.807, 3.194], [-3.832, 0.899, 4.46], [-1.279, 0.893, 4.469], [-5.104, 0.001, 4.457], [-2.558, -0.003, 4.457], [-6.387, -2.715, 4.465], [-3.832, -2.719, 4.468], [-8.942, -2.718, 4.471], [-8.939, -6.322, 4.477], [-10.212, -7.227, 4.466], [-5.113, -3.616, 4.462], [-10.221, -3.615, 4.468], [-7.662, -3.615, 4.473], [-3.826, -1.801, 5.7], [-11.497, -5.42, 5.72], [-2.552, -0.91, 5.726], [-8.94, -1.806, 5.718], [-5.109, -0.911, 5.74], [-2.554, 2.71, 5.741], [-3.825, 1.801, 5.727], [-7.665, -0.907, 5.735], [-10.222, -4.515, 5.748], [-6.39, -1.819, 5.738], [-7.661, -4.519, 5.761], [-8.943, -5.424, 5.756], [-3.826, 0.88, 6.997], [-5.089, 0.01, 7.011], [-6.378, -2.712, 7.033], [-2.552, -0.002, 7.022], [-3.825, -2.739, 7.037], [-5.115, -3.614, 7.041], [-1.272, 0.865, 7.047], [-8.939, -6.342, 7.058], [0.008, -0.012, 7.061], [-8.948, -2.73, 7.065], [-7.657, -3.602, 7.058], [-10.226, -3.618, 7.068], [-3.808, -1.623, 8.023], [-11.501, -5.233, 8.051], [-8.938, -1.608, 8.075], [-2.555, -0.956, 8.234], [-7.674, -0.932, 8.258], [-3.822, 1.85, 8.246], [-2.549, 2.642, 8.265], [-8.964, -5.341, 8.264], [-10.234, -4.568, 8.272], [-6.398, -1.747, 8.28], [-5.066, -0.922, 8.315], [-7.655, -4.558, 8.326], [-4.192, 0.432, 9.867], [-6.548, -2.862, 10.033], [-11.689, -2.947, 10.248], [-7.125, -0.18, 11.304], [-9.241, -2.932, 11.376], [-11.107, -5.379, 11.385], [-2.632, -0.909, 11.383], [-4.844, 0.342, 12.454], [-2.892, 3.1, 12.487], [-6.796, -2.444, 12.508], [-8.694, -5.134, 12.591], [-4.332, -2.014, 13.354], [-8.788, -1.143, 13.393], [-2.402, 0.739, 13.437], [-10.672, -3.821, 13.528], [-8.203, -3.44, 14.55], [-10.154, -6.15, 14.532], [-4.412, 1.995, 14.488], [-6.3, -0.717, 14.492], [-5.772, -3.044, 15.569], [-10.263, -2.154, 15.604], [-1.978, 2.367, 15.593], [-3.872, -0.331, 15.558], [-7.806, -1.744, 16.612], [-9.752, -4.479, 16.633], [-1.454, 0.044, 16.642], [-5.891, 0.968, 16.618], [-7.24, -4.078, 17.619], [-11.738, -3.192, 17.652], [-3.423, 1.326, 17.679], [-5.309, -1.368, 17.639], [-7.342, -0.086, 18.679], [-9.28, -2.79, 18.642], [-11.211, -5.5, 18.715], [-2.895, -0.995, 18.721], [-6.807, -2.409, 19.718], [-8.78, -5.116, 19.711], [-3.048, 3.013, 19.802], [-4.925, 0.289, 19.805]]}, "structure_relaxed_in_r2scan": {"lattice_angstrom": [[-2.555, 3.613, 0.0], [-10.22, -7.227, 0.0], [-1.804, -3.248, 34.163]], "species": ["Ge", "Ge", "Ge", "Ge", "W", "W", "W", "W", "Ge", "Ge", "Ge", "Ge", "Ge", "Ge", "Ge", "N", "N", "B", "B", "N", "N", "B", "N", "N", "B", "B", "B", "N", "B", "B", "N", "N", "B", "N", "N", "B", "B", "B", "N", "N", "B", "N", "B", "N", "N", "B", "N", "N", "B", "B", "B", "B", "N", "B", "N", "B", "N", "N", "B", "N", "B", "B", "N", "N", "N", "N", "N", "N", "N", "B", "B", "B", "B", "B", "B", "N", "N", "N", "N", "N", "N", "B", "B", "B", "B", "B", "B", "N", "N", "N", "N", "N", "N", "B", "B", "B", "B", "B", "B", "N", "N", "N", "N", "N", "N", "B", "B", "B", "B", "B", "B", "N", "N", "N", "N", "N", "N", "B", "B", "B", "B", "B", "B", "N", "N", "N", "N", "N", "N", "B", "B", "B", "B", "B", "B", "N", "N", "B", "B", "N", "N", "N", "N", "B", "B", "B", "B", "B", "B", "N", "B", "N", "N", "B", "N", "N", "B", "N", "B", "N", "B", "N", "B", "N", "B", "N", "N", "B", "N", "B", "B", "B", "B", "B", "N", "N", "B", "N", "B", "N", "B", "N", "N", "Ge", "Ge", "Ge", "Ge", "Ge", "Ge", "Ge", "W", "W", "W", "W", "Ge", "Ge", "Ge", "Ge", "Ge", "Ge", "Ge", "Ge", "W", "W", "W", "W", "Ge", "Ge", "Ge", "Ge", "Ge", "Ge", "Ge", "Ge", "W", "W", "W", "W", "Ge", "Ge", "Ge", "Ge"], "cartesian_positions_angstrom": [[-4.499, -1.398, -13.488], [-6.454, -4.078, -13.314], [-2.528, 1.362, -13.183], [-10.825, -3.13, -13.088], [-6.535, -0.062, -12.524], [-2.106, -1.059, -12.345], [-10.319, -5.499, -12.274], [-8.342, -2.674, -12.326], [-4.294, 0.058, -11.4], [-5.928, -2.332, -11.357], [-7.976, -4.814, -11.009], [-2.441, 3.137, -10.976], [-8.356, -1.55, -9.865], [-2.125, -1.35, -9.821], [-10.628, -5.007, -9.788], [-6.379, 0.832, -8.344], [-3.866, 0.865, -8.349], [-2.517, 0.054, -8.317], [-10.259, -3.562, -8.285], [-1.228, 0.93, -8.292], [-8.918, -2.766, -8.317], [-5.151, -3.58, -8.314], [-6.401, -2.735, -8.274], [-8.96, -6.322, -8.241], [-5.139, 0.149, -8.094], [-10.184, -7.07, -8.125], [-7.639, -3.471, -8.091], [-5.102, -0.926, -7.066], [-3.828, -1.818, -7.084], [-6.396, -1.807, -7.063], [-7.657, -4.539, -7.038], [-2.561, 2.697, -7.051], [-3.834, 1.819, -7.039], [-7.665, -0.916, -7.031], [-2.549, -0.894, -7.04], [-8.93, -1.812, -7.029], [-8.95, -5.411, -7.033], [-11.483, -5.393, -7.024], [-10.218, -4.5, -6.996], [-3.827, -2.713, -5.761], [-5.112, -3.614, -5.757], [-3.828, 0.904, -5.758], [-2.552, -0.002, -5.751], [-1.279, 0.91, -5.743], [-6.385, -2.706, -5.741], [-10.221, -3.606, -5.734], [-8.947, -6.317, -5.724], [-8.94, -2.706, -5.738], [-5.107, 0.004, -5.737], [-7.659, -3.603, -5.727], [-10.22, -7.212, -5.732], [-3.829, -1.81, -4.479], [-7.661, -0.902, -4.471], [-3.833, 1.81, -4.472], [-5.104, -0.903, -4.478], [-6.386, -1.806, -4.473], [-2.556, 2.712, -4.475], [-2.555, -0.904, -4.473], [-11.496, -5.416, -4.464], [-7.667, -4.517, -4.47], [-8.948, -5.42, -4.463], [-8.939, -1.802, -4.466], [-10.223, -4.514, -4.46], [-3.832, -2.71, -3.194], [-3.832, 0.903, -3.194], [-1.278, 0.903, -3.194], [-8.942, -6.323, -3.194], [-8.942, -2.71, -3.194], [-6.387, -2.71, -3.194], [-2.555, 0.0, -3.194], [0.0, 0.0, -3.194], [-10.22, -3.613, -3.194], [-7.665, -3.613, -3.194], [-5.11, -3.613, -3.194], [-5.11, 0.0, -3.194], [-2.555, -0.903, -1.916], [-2.555, 2.71, -1.916], [-10.22, -4.517, -1.916], [-7.665, -4.517, -1.916], [-7.665, -0.903, -1.916], [-5.11, -0.903, -1.916], [-1.278, 1.807, -1.916], [-8.942, -5.42, -1.916], [-8.942, -1.807, -1.916], [-6.387, -1.807, -1.916], [-3.832, -1.807, -1.916], [-3.832, 1.807, -1.916], [-1.278, 0.903, -0.639], [-8.942, -6.323, -0.639], [-8.942, -2.71, -0.639], [-6.387, -2.71, -0.639], [-3.832, -2.71, -0.639], [-3.832, 0.903, -0.639], [-10.22, -3.613, -0.639], [-7.665, -3.613, -0.639], [-5.11, -3.613, -0.639], [-5.11, 0.0, -0.639], [-2.555, 0.0, -0.639], [0.0, 0.0, -0.639], [-10.22, -4.517, 0.639], [-7.665, -4.517, 0.639], [-7.665, -0.903, 0.639], [-5.11, -0.903, 0.639], [-2.555, -0.903, 0.639], [-2.555, 2.71, 0.639], [-8.942, -1.807, 0.639], [-6.387, -1.807, 0.639], [-3.832, -1.807, 0.639], [-3.832, 1.807, 0.639], [-1.278, 1.807, 0.639], [-8.942, -5.42, 0.639], [-8.942, -2.71, 1.916], [-6.387, -2.71, 1.916], [-3.832, -2.71, 1.916], [-3.832, 0.903, 1.916], [-1.278, 0.903, 1.916], [-8.942, -6.323, 1.916], [-5.11, -3.613, 1.916], [-5.11, 0.0, 1.916], [-2.555, 0.0, 1.916], [-2.555, 3.613, 1.916], [-10.22, -3.613, 1.916], [-7.665, -3.613, 1.916], [-7.665, -0.903, 3.194], [-5.11, -0.903, 3.194], [-2.555, -0.903, 3.194], [-2.555, 2.71, 3.194], [-10.22, -4.517, 3.194], [-7.665, -4.517, 3.194], [-3.832, -1.807, 3.194], [-3.832, 1.807, 3.194], [-1.278, 1.807, 3.194], [-8.942, -5.42, 3.194], [-8.942, -1.807, 3.194], [-6.387, -1.807, 3.194], [-3.832, 0.906, 4.47], [-1.28, 0.903, 4.471], [-5.107, 0.002, 4.469], [-2.557, 0.001, 4.467], [-6.386, -2.711, 4.473], [-3.828, -2.708, 4.472], [-8.943, -2.707, 4.474], [-8.941, -6.32, 4.478], [-10.217, -7.224, 4.473], [-5.109, -3.615, 4.472], [-10.22, -3.612, 4.47], [-7.666, -3.614, 4.479], [-3.83, -1.789, 5.719], [-11.493, -5.407, 5.726], [-2.555, -0.894, 5.738], [-8.938, -1.791, 5.732], [-5.108, -0.896, 5.749], [-2.55, 2.719, 5.749], [-3.828, 1.819, 5.746], [-7.66, -0.895, 5.74], [-10.222, -4.506, 5.741], [-6.39, -1.806, 5.756], [-7.664, -4.512, 5.756], [-8.946, -5.411, 5.758], [-3.831, 0.912, 7.017], [-5.096, 0.026, 7.033], [-6.38, -2.704, 7.04], [-2.56, 0.019, 7.043], [-3.83, -2.718, 7.045], [-5.12, -3.607, 7.06], [-1.278, 0.884, 7.047], [-8.94, -6.33, 7.047], [0.007, 0.006, 7.067], [-8.948, -2.719, 7.052], [-7.664, -3.599, 7.076], [-10.223, -3.604, 7.063], [-3.811, -1.621, 8.049], [-11.496, -5.238, 8.061], [-8.946, -1.613, 8.079], [-2.572, -0.93, 8.268], [-7.684, -0.945, 8.258], [-3.837, 1.865, 8.293], [-2.536, 2.663, 8.31], [-8.951, -5.333, 8.266], [-10.238, -4.56, 8.274], [-6.405, -1.749, 8.297], [-5.063, -0.908, 8.318], [-7.66, -4.558, 8.312], [-4.208, 0.432, 9.875], [-6.396, -2.805, 10.098], [-11.731, -3.164, 10.087], [-6.983, -0.131, 11.18], [-9.259, -2.771, 11.482], [-10.951, -5.292, 11.425], [-2.612, -0.857, 11.469], [-4.808, 0.399, 12.492], [-2.856, 3.207, 12.453], [-6.838, -2.327, 12.508], [-8.67, -5.031, 12.664], [-4.354, -1.965, 13.36], [-8.778, -0.992, 13.441], [-2.39, 0.849, 13.464], [-10.677, -3.708, 13.58], [-8.213, -3.317, 14.579], [-10.158, -6.057, 14.556], [-4.406, 2.09, 14.511], [-6.273, -0.608, 14.529], [-5.774, -2.925, 15.598], [-10.256, -2.029, 15.634], [-1.974, 2.473, 15.619], [-3.857, -0.215, 15.588], [-7.807, -1.618, 16.64], [-9.754, -4.365, 16.654], [-1.452, 0.151, 16.675], [-5.888, 1.088, 16.64], [-7.246, -3.961, 17.645], [-11.737, -3.087, 17.684], [-3.422, 1.432, 17.722], [-5.302, -1.242, 17.678], [-7.346, 0.044, 18.699], [-9.293, -2.682, 18.659], [-11.212, -5.388, 18.73], [-2.896, -0.882, 18.767], [-6.809, -2.277, 19.74], [-8.787, -5.0, 19.737], [-3.052, 3.134, 19.847], [-4.924, 0.422, 19.847]]}}], "run_times": ["structure search with the learned potential PET-MAD, 4 runs (217 to 226 atoms): 1,024 to 2,253 s each on 16 vCPUs (AMD EPYC, Intel Xeon).", "r²SCAN relaxation in our DFT code, 3 runs (217 to 222 atoms): 289 to 698 s each on 16 vCPUs (AMD EPYC).", "r²SCAN single point in our DFT code (217 atoms): 546 s on 16 vCPUs (AMD EPYC).", "r²SCAN single point in our DFT code, 2 runs (221 to 222 atoms): 120 to 152 s each on 16 vCPUs (AMD EPYC)."]}